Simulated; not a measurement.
{"formula": "TlCl", "space_group": "Pm-3m", "property": "relaxed structure and ground state", "method": {"name": "LDA", "program": "dft", "in_general": "The crystal is relaxed with density functional theory in a plane-wave PAW code, using LDA, the local density approximation, with spin. DFT starts from a learned potential's guess (PET-MAD or PET-OMat) where that lies near the starting structure, and from the starting structure too where the guess goes far. A few collinear magnetic orders are tried wherever a moment survives, and the relaxation keeps the starting symmetry unless such an order lowers it. All this is at 0 K, for perfectly ordered crystals, without zero-point energy, spin–orbit coupling, a Hubbard U or long-range dispersion forces.", "caveats": ["Spin–orbit coupling, which is left out, may narrow this gap. In our tests on 202 insulators with thallium, pooled over methods from PBE and r²SCAN to hybrids and G₀W₀, it took 0.15 eV off the gap in the median, and up to 1.0.", "Its PAW files were made for PBE, and in tests two programs' LDA formation energies typically differed by 0.01 eV per atom, and by 0.02 in oxides."]}, "values": {"volume_Å3_per_atom": 25.2, "density_g_per_cm3": 7.9, "formation_energy_eV_per_atom": -1.049, "band_gap_eV": 1.57, "least_direct_gap_eV": 1.57, "magnetic_order": "none"}, "structure": {"cell": {"a": 3.694}, "sites": [["Tl", "1a", 0, 0, 0], ["Cl", "1b", 0.5, 0.5, 0.5]], "relaxed_in": "LDA", "starting_structure": "a measured one from the Crystallography Open Database", "before_relaxation": {"space_group": "Pm-3m", "cell": {"a": 3.834}, "sites": [["Tl", "1a", 0, 0, 0], ["Cl", "1b", 0.5, 0.5, 0.5]]}}, "measured": ["Measured at an unlisted temperature: a = 3.834 Å (Wyckoff, Crystal Structures, volume 1, 1963; COD 9008794). That cell is probably in the old kX units, and so may be 0.2% too short. The relaxed volume is 10.6% smaller."], "notes_on_the_results": {"notes": ["Relaxed TlCl: space group Pm-3m, 2 atoms in the primitive cell, 25.20 Å³ per atom, 7.90 g/cm³", "Neighbours: Tl has 8 Cl at 3.20 Å and 6 Tl at 3.69 Å [TlCl₈ cube]. Cl has 8 Tl at 3.20 Å.", "Formation energy: −1.049 eV per atom, from hcp Tl (space group P6_3/mmc) and Cl₂ molecules.", "Magnetism: no moments survive from a start with parallel spins.", "Band gap (LDA): 1.57 eV, direct, at X. Spin–orbit coupling, which is left out, may narrow this gap. In our tests on 202 insulators with thallium, pooled over methods from PBE and r²SCAN to hybrids and G₀W₀, it took 0.15 eV off the gap in the median, and up to 1.0."]}, "run_times": {"this_calculation": ["The learned potential PET-MAD, first guess at the structure, which DFT may not use (2 atoms): 14 s on 4 vCPUs (AMD EPYC).", "LDA single point (2 atoms, 256 k-points, spin-polarised): 1 s on 4 vCPUs (Intel Xeon).", "LDA relaxation, 2 runs (2 atoms): 2 s (256 k-points, 5 steps) and 2 s (686 k-points, 3 steps) on 4 vCPUs (Intel Xeon).", "LDA single point with band energies, 2 runs (2 atoms, 256 k-points): 1 s (bands at 73 k-points) and 1 s (bands at 15 k-points) on 4 vCPUs (Intel Xeon).", "Together these used 84 vCPU-seconds."]}}